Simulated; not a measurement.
{"formula": "BaGeSiS4", "space_group": "P2_1/m", "property": "point defect", "of": {"defect": "Al on Si's site"}, "method": {"name": "r²SCAN+rVV10 supercell at one k-point, searched from several starting structures in PBEsol, corrected for its size, and set against HSE06's band edges", "program": "VASP 6.6.1, with our DFT code for the band edges and the permittivity, and pydefect 0.10.1 for the correction", "known_error": "Twenty-four acceptors' levels were 0.26 eV from measured ones on average, and mostly too deep, and localised holes were up to 0.8 eV too deep; formation energies were 0.5 eV off for Schottky and Frenkel pairs, nearly all in halides, and a like calculation of neutral oxygen vacancies was 0.8 eV off."}, "notes": ["Charges from +1 to −1 were calculated, in a supercell of 56 atoms whose images lie 11.0 Å apart. There, at one k-point, VASP relaxed eight defect structures with PBEsol, and then, with r²SCAN+rVV10, the best at each charge that the defect held. A relaxation stops, often at its first step in the second functional, once it is predicted to gain under 4 meV more in the first or 8 meV in the second, and that gain is counted. One that runs out of steps may have up to 50 meV left. The size correction (after Kumagai and Oba) uses a static permittivity of 7.6 to 13.4 by axis.", "The remaining notes are on the crystal's structure and ground state.", "The gap in r²SCAN+rVV10 is typically 20 to 30% too narrow, by our tests."], "caution": "Some of these results are doubtful; see the notes after them.", "values": {"host_band_gap_eV": 3.4, "stable_charges": [1, 0, -1], "transition_levels": [{"charges": "+1/0", "above_valence_band_eV": null, "below_conduction_band_eV": null}, {"charges": "0/-1", "above_valence_band_eV": 0.91, "below_conduction_band_eV": 2.49, "kind": "hole localised at the defect"}], "formation_energy_with_fermi_level_at_valence_band_top_eV": {"+1": 0.87, "0": 1.28, "-1": 2.19}, "formation_energy_with_fermi_level_in_mid_gap_eV": 0.49, "growth_for_these_energies": {"favours_the_defect": "most", "chemical_potentials_from_elements_at_0_K_eV": {"Al": -2.38, "Si": -1.15}, "in_equilibrium_with": ["the phases into which the crystal would decompose, in its place", "elemental Ge", "solid BaGe₂S₅ from the Materials Project", "solid Ba₂SiS₄ (structure by analogy)", "solid BaAl₂GeS₆ (structure by analogy)"]}, "unpaired_electrons": {"+1": 0, "0": 1, "-1": 0}}, "structure": {"cell": {"a": 7.4, "b": 6.544, "c": 7.726, "beta": 108.05}, "sites": [["Ba", "2e", 0.0119, 0.25, 0.2468], ["Ge", "2e", 0.4877, 0.25, 0.2361], ["Si", "2e", 0.3089, 0.25, 0.7722], ["S", "2e", 0.0718, 0.25, 0.8645], ["S", "2e", 0.585, 0.25, 0.9694], ["S", "4f", 0.2857, 0.5049, 0.5933]], "relaxed_in": "r²SCAN+rVV10", "starting_structure": "a calculated one from the Alexandria database"}, "ground_state": {"method": "r²SCAN+rVV10", "program": "our DFT code", "energy_above_hull_meV_per_atom": 30, "magnetic_order": "none"}, "notes_on_the_results": {"notes": ["Aligned by the mean electrostatic potential, HSE06's valence-band top lies 0.39 eV below r²SCAN+rVV10's, and its conduction-band bottom 0.25 eV above r²SCAN+rVV10's, whose gap is 2.76 eV with the supercell's settings. Unless it is said below, a deep level stays put while those edges move, so its depth changes by that edge's shift.", "The level (+1/0) isn't settled, since if the localised hole comes out too deep, it comes out too near the valence band. The crossing (+1/−1) doesn't depend on that, and lies 0.66 eV above the valence-band top. At the level (0/−1) the hole is localised on and around one Ge (one with 3 S neighbours). Its energy is taken from the orbital that it empties, in the distorted cell with that orbital filled, since r²SCAN would spread it out, and moves with the valence-band top from r²SCAN to HSE06. In our tests holes that spread this far over their neighbours came out 0.2 to 0.3 eV too deep in a cell of the usual size.", "At a charge of −1, it has 4 S at 2.20 to 2.25 Å, where Si had 4 S at 2.09 to 2.14 Å. At a charge of +1, it has 4 S at 2.19 to 2.34 Å, where Si had 4 S at 2.09 to 2.14 Å, and lies 1.4 Å off the site, and one S atom has moved 1.2 Å off its site. At a charge of 0 the defect has the localised hole. 31% of its orbital is on one Ge, with 57% in all on four S nearby. The Ge's 3 bonds to S, of 2.34 to 2.43 Å, shorten by between 0.03 and 0.06 Å. The Ge moves 0.21 Å relative to those neighbours. Of the atoms that hold it, one Ge and one S close from 3.58 to 2.82 Å.", "These energies put the crystal 30 meV per atom above its competing phases, so the chemical potentials are those at which those phases coexist.", "The following capture's numbers are only for information, and aren't settled, since the carrier is loosely trapped, and in GaN such a one's emission came out 0.8 eV too low. At a charge of 0 the defect can capture an electron from the conduction-band bottom, which frees 2.49 eV. The atoms then move, by 6.4 amu^½ Å in mass-weighted distance, and give 1.00 eV to phonons, so the emission peaks at 1.49 eV. Of that relaxation, 0.19 eV is the correction for the cell's size, mostly for the ions' polarisation beyond it. The motion and its forces are only those within the cell. By the forces that set off that motion, the phonons' mean energy is 27 meV, and so the Huang–Rhys factor is 37. That makes the band 0.39 eV wide at half its height in the cold, and 0.56 eV at 300 K. The two states' parabolas cross 0.55 eV up, which is the classical barrier to capture without light. Any error in HSE06's gap passes into these energies.", "By this method a hole also traps itself in the perfect crystal, by 0.30 eV, so no more than the rest of its depth binds it to the defect.", "These numbers aren't settled, and are only for information. Counted from the valence-band top, the runs put the level (+1/0) at 0.41 eV.", "With the Fermi level less than 1.21 eV below the conduction-band bottom its energy is below zero, so it would form until it had pushed the Fermi level back.", "The charge 0 is stable by only 0.25 eV, which is within this method's error, so it may not be stable at all. This Al has no valence electron left to give once the defect's charge is −1, so at +1 the further holes are on the host's atoms, some of which may have formed a new bond. Only the nearest neighbours are listed, so longer bonds may be left out. HSE06 often makes so wide a gap too narrow, by a few tenths of an eV or, in the widest, by over 2 eV, so levels may lie further from one edge or both than is given, and one just inside the true gap may be missed. The edges' error also passes into the formation energies of charged states, and of those with a shallow or localised carrier."]}, "run_times": {"this_property": ["Our DFT code, r²SCAN single point (14 atoms, 24 k-points): 8 s on 4 vCPUs (Intel Xeon).", "Our DFT code, r²SCAN single point (14 atoms, 120 k-points): 7 s on 16 vCPUs (Intel Xeon).", "Our DFT code, r²SCAN single point with band energies, 2 runs (14 atoms, 24 k-points): 7 s (bands at 40 k-points) and 20 s (bands at 85 k-points) on 16 vCPUs (Intel Xeon).", "Our DFT code, r²SCAN single point with band energies, 3 runs (14 atoms): from 15 s (24 k-points, bands at 20 k-points) to 22 s (24 k-points, bands at 36 k-points) on 4 vCPUs (Intel Xeon), summing to 54 s.", "Our DFT code, HSE06 single point with band energies (14 atoms, 24 k-points, bands at 4 k-points): 6.1 min on 16 vCPUs (Intel Xeon).", "Our DFT code, r²SCAN DFPT Γ-point phonons, permittivity and Born charges with their ground state (14 atoms, 40 k-points, 144-point k-mesh for the field's response in a reduced basis): 6.1 min on 16 vCPUs (Intel Xeon).", "pydefect, finite-size charge corrections, 15 runs: 2 to 4 s each on 4 vCPUs (Intel Xeon), summing to 37 s.", "Its runs, timed or not, include those on the perfect crystal, and any on an element, but not those behind its hull of competing phases."]}}